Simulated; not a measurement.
{"formula": "TiZn2Al", "space_group": "P4/mmm", "property": "optical response and colour of a metal", "method": {"name": "r²SCAN", "program": "dft", "known_error": "In our tests on 21 metals, its reflectance near 633 nm missed the measured one by 4 percentage points in the median, but by 19 to 28 in copper, TiN and AuAl₂, and in an earlier test by 38 in VN."}, "notes": ["The spectrum is that of independent particles, without local fields or spin–orbit coupling. The free electrons' damping isn't calculated, but taken as 0.1 eV. The transitions between bands are smeared by 0.1 eV, and their lifetimes, which would smooth peaks and dips, are left out.", "A reflectance is a flat surface's at normal incidence, and the colour is that of its mirror reflection in daylight. They and ε are means over polarisations. The film is free-standing and has that mean ε, and the sunlight is AM1.5G. The sphere is far smaller than the wavelength, and a value for a range is a mean over photon energy.", "The lowest plasmon is taken as the first energy at which ε₁ rises through zero with an ε₂ under 2, or under 5 if that zero is sharp. The strongest peak of energy loss can lie far higher. Over 8 eV ε₁ often grazes zero, so the plasmon can be many eV wide, and another zero could have counted. Its energy hasn't been tested against measurement."], "structure": {"cell": {"a": 3.869, "c": 3.941}, "sites": [["Ti", "1a", 0, 0, 0], ["Zn", "2e", 0, 0.5, 0.5], ["Al", "1c", 0.5, 0.5, 0]], "relaxed_in": "r²SCAN", "starting_structure": "a calculated one from the Alexandria database"}, "values": {"unscreened_plasma_energy_of_free_electrons_eV": 4.69, "least_unscreened_plasma_energy_over_polarisations_eV": 4.27, "polarisation_of_plasmon_and_onset": "across c", "lowest_plasmon_eV": 15.05, "interband_onset_eV": null, "reflectance_percent": {"450 nm": 44, "550 nm": 50, "633 nm": 48, "650 nm": 48}, "permittivity_at_633_nm": {"ε1": 3.8, "ε2": 18}, "interband_ε2": {"0.5 eV": 23, "0.75 eV": 23, "1 eV": 23, "1.25 eV": 18, "1.5 eV": 18, "2 eV": 17, "3 eV": 9.7, "5 eV": 20}, "colour_CIELAB": {"L*": 75, "a*": -4, "b*": 5, "C*": 6}, "sunlight_absorbed_by_an_opaque_piece_percent": 48, "daylight_through_a_10_nm_film_percent": 26, "width_of_hyperbolic_range_eV": 0.0, "absorption_of_a_small_sphere_in_water_um2_per_um3": {"400 to 700 nm": 16, "700 to 1350 nm": 6.7}, "mean_interband_ε2_from_800_to_2500_nm": 21}, "ground_state": {"method": "r²SCAN", "program": "dft", "energy_above_hull_meV_per_atom": 0, "magnetic_order": "none"}, "notes_on_the_results": {"notes": ["The free electrons' plasma energy is 4.69 eV (4.9 across c and 4.3 along c). The plasmon is given for light polarised across c, where the crystal conducts best. That polarisation's ε₁ first rises through zero at 1.36 eV, but with an ε₂ of 18 that is too damped to count as a plasmon. The lowest zero that is sharp, or has little loss, is the plasmon at 15.05 eV.", "Up to 8 eV, the mean ε₂ of the transitions between bands has local peaks of 24 at 0.6 eV and 24 at 4.8 eV. For light polarised across c, the ε₂ of the transitions between bands is already over 1 at 0.3 eV, the lowest energy that is looked at, so no onset is given. A clear window, in which it stays under 1 just above the plasmon, is looked for only where the plasmon lies under 5 eV.", "At 633 nm, depending on the polarisation, it reflects 45% across c and 54% along c, a contrast of 9 points.", "Between 0.5 and 5 eV, a small sphere of it in water absorbs with its most prominent peak at 2.98 eV, where its cross-section for each volume is 25 μm² per μm³ and ε is 1.5 + 9.8i for the polarisation that absorbs most. The sphere's plasmon needs ε₁ near −3.5 and a small ε₂.", "From 2.11 eV to 2.75 eV, ε₁ is negative for one polarisation and positive for another, and that is the widest of several such stretches. But to count as hyperbolic it has to be larger in size than ε₂ in both, and no such range is 0.05 eV wide. Within that stretch it comes nearest at 2.24 eV, where ε is 5.3 + 18i across c and −0.95 + 18i along c."]}, "run_times": {"this_property": ["r²SCAN single point with independent-particle optics (4 atoms, 972 k-points, 24 empty bands): 3.1 min on 4 vCPUs (AMD EPYC)."]}}